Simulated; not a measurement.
{"material": "amorphous Si₅₇B₂₃La₂₀ oxide", "family": "silicate glasses and oxynitrides", "design": {"base": "Si", "second": "La", "second_percent": 20, "third": "B", "third_percent": 23, "fourth": null, "fourth_percent": 0, "nitrogen": 0}, "nominal_atomic_percent": {"B": 8.26, "La": 7.18, "O": 64.09, "Si": 20.47}, "method": "One cell of this glass, which learned potentials quenched from the melt and DFT then relaxed. One cell's values scatter about the glass's. Springs kept the hot anions from pairing. So fast a quench leaves more disorder than a real glass has, and the composition may really crystallise or unmix. VASP then calculated the cells in r²SCAN+rVV10 at one k-point, without spin. A cell counts as relaxed if no force is over 0.15 eV/Å. A learned potential proposes how the ions follow a strain or a field, and directions in which it slides are pinned. That can leave one cell's modulus a fifth too high. The moduli are Voigt's averages, an upper bound. Neighbours are counted within 1.32 times the cation's usual distance to its three nearest anions, and their means are over the cations. The mean bond length averages each kind of bond's median. The formation energy is from the elements' crystals and molecules, whose runs had their own cutoff and k-meshes, with no correction. The electrons' responses are plain r²SCAN's. The spectrum is of independent electrons on a finer mesh, with the empty bands raised by HSE06's shift. Tauc's line is fitted where α is 30,000 to 200,000 per cm, and no gap is given where it ends well below the cells' lowest transitions. The index is at 633 nm, from ε∞ in a finite field, with that spectrum's dispersion.", "check_against_measurements": {"summary": "Against measurements on dense films and bulk glasses of oxides and oxynitrides, this method's mean error, and its root-mean-square error in a change, were: density 1% low and 5% (45 cases); Young's modulus 18% low and 21% (29 cases); index 1% high and 3% (34 cases); dielectric constant κ 3% low and 37% (76 cases); Tauc gap 13% low and 23% (31 cases, and 1 with no value). Over amorphous materials of all sorts, they were 1% high and 2% for 50 bond lengths, and 1% high and 13% for 53 coordination numbers. No formation energy or thermal conductivity was compared.", "properties": {"density": {"bar": "met", "least_change_taken_as_resolved": "12%"}, "Young's modulus": {"bar": "missed, with an error in a change of 21% (23% among films), against a bar of 11% and 64% for predicting no change", "least_change_taken_as_resolved": "26%"}, "refractive index": {"bar": "missed, with an error in a change of 4.1% among films, against a bar of 3.5% and 19% for predicting no change", "least_change_taken_as_resolved": "7%"}, "dielectric constant κ": {"bar": "missed, with an error in a change of 37% (45% among films), against a bar of 15% and 90% for predicting no change", "least_change_taken_as_resolved": "45%"}, "Tauc gap": {"bar": "missed, with an error in a change of 23%, against a bar of 9% and 39% for predicting no change", "least_change_taken_as_resolved": "26%"}, "mean bond length": {"bar": "missed, with an error in a change of 2.7% among films, against a bar of 2% and 22% for predicting no change", "least_change_taken_as_resolved": "4%"}, "mean coordination number": {"bar": "missed, with an error in a change of 13% (15% among films), against a bar of 10% and 69% for predicting no change", "least_change_taken_as_resolved": "17%"}}}, "atoms_in_the_cell": {"B": 9, "La": 7, "O": 66, "Si": 21}, "density_g_per_cm3": 3.242, "youngs_modulus_gpa": 61.226, "mean_coordination": 4.405, "mean_bond_length_angstrom": 1.868, "formation_energy_ev_per_atom": -3.038, "static_dielectric_constant": 7.129, "refractive_index": 1.622, "tauc_gap_ev": 6.485, "bulk_modulus_gpa": 37.631, "shear_modulus_gpa": 24.912, "electronic_dielectric_constant": 2.596, "hse06_gap_between_levels_at_gamma_ev": 5.845, "failures": [], "structure_from_the_learned_potential": {"cubic_cell_side_angstrom": 11.263, "positions_angstrom": {"B": [[6.635, 8.849, 0.857], [4.473, 9.675, 0.727], [6.667, 6.979, 5.738], [9.596, 5.972, 9.136], [0.258, 9.484, 7.646], [9.663, 2.043, 6.781], [2.519, 1.355, 1.934], [1.221, 7.823, 3.489], [4.255, 2.992, 5.619]], "La": [[3.102, 5.355, 4.04], [5.004, 0.336, 4.249], [1.643, 2.645, 6.644], [7.031, 4.565, 3.66], [5.164, 5.879, 0.601], [7.162, 7.928, 8.951], [3.727, 5.519, 8.414]], "O": [[10.893, 5.526, 9.084], [6.469, 7.868, 11.196], [8.637, 7.173, 3.712], [1.172, 4.619, 11.032], [7.096, 3.895, 10.888], [7.512, 5.984, 1.794], [9.749, 9.17, 5.007], [2.906, 2.318, 1.026], [5.151, 3.229, 4.628], [8.358, 1.711, 9.344], [4.901, 6.708, 3.016], [7.562, 8.722, 1.859], [0.202, 11.092, 4.077], [10.374, 2.433, 5.678], [0.978, 7.083, 0.526], [11.122, 9.448, 0.161], [1.22, 0.768, 1.732], [6.12, 1.036, 7.823], [0.506, 8.614, 2.582], [6.775, 10.124, 9.119], [5.8, 9.955, 0.84], [2.511, 6.601, 6.141], [6.639, 3.453, 8.303], [3.986, 8.491, 1.278], [0.046, 2.354, 3.342], [10.271, 6.626, 5.689], [3.722, 1.743, 5.897], [6.762, 5.671, 5.593], [3.278, 9.112, 6.169], [5.822, 3.759, 1.826], [8.658, 2.549, 3.589], [0.914, 4.485, 5.305], [2.637, 7.708, 3.416], [9.284, 7.249, 9.242], [8.604, 4.977, 8.996], [7.161, 0.438, 3.384], [10.525, 0.471, 10.289], [5.356, 1.875, 0.02], [0.71, 6.458, 3.687], [1.554, 3.894, 8.508], [1.639, 10.633, 9.733], [2.884, 5.477, 1.61], [9.742, 0.557, 2.268], [3.619, 10.545, 0.12], [10.661, 3.049, 10.003], [0.176, 10.39, 6.58], [5.581, 10.044, 6.725], [4.659, 9.459, 3.629], [1.072, 8.4, 7.511], [10.465, 1.687, 7.844], [6.041, 5.747, 9.384], [4.151, 10.665, 8.773], [3.164, 1.492, 9.87], [3.096, 6.421, 10.416], [7.828, 7.732, 6.143], [7.739, 1.932, 1.233], [3.585, 4.057, 6.25], [4.074, 3.967, 10.401], [5.506, 7.675, 5.552], [3.254, 1.014, 2.983], [9.768, 7.439, 1.309], [9.952, 4.622, 4.088], [4.785, 7.763, 7.996], [10.778, 9.689, 8.75], [1.037, 8.613, 4.911], [8.315, 2.064, 6.777]], "Si": [[6.49, 2.813, 0.692], [0.446, 4.255, 9.649], [11.195, 9.87, 5.057], [3.848, 2.499, 10.978], [2.048, 5.891, 0.288], [3.16, 11.138, 9.955], [9.126, 7.678, 5.157], [0.09, 10.349, 10.12], [2.026, 8.097, 6.222], [8.355, 7.311, 2.087], [0.007, 0.805, 2.772], [4.144, 8.16, 2.897], [9.979, 1.717, 9.448], [8.265, 1.218, 2.593], [10.1, 3.011, 4.162], [4.758, 8.622, 6.642], [11.214, 8.137, 1.119], [7.11, 4.544, 9.411], [11.131, 5.58, 4.769], [7.339, 2.022, 8.105], [5.675, 10.786, 8.206]]}}, "structure_relaxed_by_dft": {"cubic_cell_side_angstrom": 11.162, "positions_angstrom": {"B": [[6.55, 8.846, 0.902], [4.385, 9.617, 0.744], [6.614, 6.849, 5.758], [9.56, 6.021, 9.092], [0.211, 9.465, 7.602], [9.566, 1.968, 6.673], [2.542, 1.229, 1.837], [1.234, 7.752, 3.506], [4.191, 2.964, 5.568]], "La": [[3.088, 5.274, 4.044], [5.004, 0.294, 4.206], [1.605, 2.535, 6.647], [6.966, 4.509, 3.61], [5.143, 5.813, 0.586], [7.141, 7.922, 8.911], [3.697, 5.482, 8.326]], "O": [[10.844, 5.543, 9.038], [6.393, 7.872, 11.127], [8.52, 7.108, 3.737], [1.152, 4.542, 10.997], [7.099, 3.858, 10.708], [7.441, 5.945, 1.768], [9.643, 9.118, 5.011], [2.942, 2.238, 0.984], [5.027, 3.261, 4.532], [8.208, 1.721, 9.216], [4.904, 6.585, 3.016], [7.463, 8.692, 1.912], [0.247, 10.998, 4.015], [10.296, 2.305, 5.562], [0.964, 7.013, 0.555], [11.023, 9.387, 0.177], [1.232, 0.676, 1.602], [5.966, 1.092, 7.694], [0.537, 8.56, 2.596], [6.725, 10.124, 9.026], [5.703, 9.947, 0.877], [2.459, 6.528, 6.192], [6.587, 3.51, 8.117], [3.94, 8.429, 1.323], [0.093, 2.321, 3.214], [10.18, 6.565, 5.697], [3.659, 1.705, 5.804], [6.778, 5.55, 5.601], [3.232, 9.046, 6.139], [5.822, 3.656, 1.744], [8.613, 2.497, 3.46], [0.901, 4.4, 5.313], [2.651, 7.628, 3.465], [9.261, 7.29, 9.312], [8.542, 5.068, 8.825], [7.115, 0.403, 3.296], [10.361, 0.51, 10.246], [5.356, 1.813, 11.053], [0.71, 6.388, 3.687], [1.53, 3.83, 8.469], [1.55, 10.585, 9.56], [2.871, 5.398, 1.645], [9.685, 0.47, 2.186], [3.51, 10.422, 0.08], [10.482, 3.077, 9.924], [0.189, 10.369, 6.527], [5.564, 9.951, 6.623], [4.734, 9.297, 3.688], [1.025, 8.375, 7.513], [10.348, 1.677, 7.772], [5.998, 5.758, 9.305], [4.074, 10.553, 8.634], [3.111, 1.488, 9.707], [3.072, 6.358, 10.357], [7.739, 7.664, 6.177], [7.733, 1.841, 1.096], [3.562, 3.997, 6.273], [4.074, 3.938, 10.282], [5.42, 7.491, 5.563], [3.259, 0.82, 2.875], [9.674, 7.413, 1.355], [9.863, 4.56, 4.064], [4.737, 7.749, 7.981], [10.563, 9.679, 8.661], [1.015, 8.522, 4.916], [8.214, 1.999, 6.642]], "Si": [[6.489, 2.745, 0.584], [0.432, 4.231, 9.599], [11.101, 9.807, 5.018], [3.844, 2.457, 10.817], [2.031, 5.823, 0.329], [3.083, 11.032, 9.812], [9.03, 7.617, 5.173], [0.021, 10.294, 10.036], [1.984, 8.03, 6.242], [8.261, 7.276, 2.114], [0.047, 0.755, 2.668], [4.154, 8.047, 2.924], [9.824, 1.735, 9.37], [8.222, 1.159, 2.483], [10.047, 2.949, 4.064], [4.714, 8.54, 6.588], [11.123, 8.085, 1.141], [7.077, 4.565, 9.256], [11.033, 5.512, 4.772], [7.219, 2.041, 7.958], [5.602, 10.722, 8.097]]}}, "run_times": ["melt and quench on the learned potential PET-MAD-S 1.6 (with VASP's single points, to correct its pressure), 6 runs (103 atoms): 3,793 to 8,701 s each on 4 vCPUs (AMD EPYC, Intel Xeon).", "r²SCAN+rVV10 relaxation in VASP, 6 runs (103 atoms): 337 to 1,125 s each on 16 vCPUs (AMD EPYC, Intel Xeon).", "r²SCAN response to a field in VASP, 4 runs (103 atoms): 2,185 to 2,773 s each on 16 vCPUs (AMD EPYC).", "r²SCAN response to a field in VASP (again, by damped steps, as the Born charges had missed their sum rule), 2 runs (103 atoms): 2,764 to 8,833 s each on 16 vCPUs (AMD EPYC).", "r²SCAN+rVV10 force constants in VASP, 4 runs (103 atoms): 484 to 867 s each on 16 vCPUs (AMD EPYC, Intel Xeon).", "r²SCAN+rVV10 elastic constants in VASP, 6 runs (103 atoms): 901 to 2,126 s each on 16 vCPUs (AMD EPYC).", "HSE06 levels in VASP, 4 runs (103 atoms): 226 to 323 s each on 16 vCPUs (AMD EPYC).", "r²SCAN optical spectrum in VASP, 4 runs (103 atoms): 789 to 1,058 s each on 16 vCPUs (AMD EPYC)."]}